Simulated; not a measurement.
{"series": "Ions by the loss of O from PO(OH)ₙ, in the gas", "what_changes": "the number of OH ligands, n", "about": "These values are gathered from the members' own records, and the series may have further members that aren't given here. A pair of members is compared in the methods that have both. The methods disagree on it if two put it in opposite orders, each by more than any stated margin, and it's otherwise too close to tell if one is within that margin. Signs are counted likewise. A percentage is null where the mean size is within the margin. Agreement between methods doesn't show that they're right.", "quantities": [{"quantity": "the threshold at 0 K of dissociative attachment, with the electron on what is lost, in eV"}, {"quantity": "the threshold at 0 K of dissociative ionisation, in eV", "methods_and_checks": ["A threshold is the least energy that an electron has to bring for the parts at rest, with no barrier or resonance calculated, and a negative one means that the step gives out energy. Single points in PySCF, in a triple-zeta basis with diffuse functions (quadruple zeta for CCSD(T)), on ωB97X-D3(BJ) structures, with a shared spin–orbit shift and, unless the value is vertical, zero-point energy. A member may never have been made. Each ion has the lowest form that any start reached. Other isomers weren't searched for, and may lie lower. The check that follows covers only the members that are marked as within it. On 16 measured thresholds of dissociative ionisation (of halomethanes, three hydrides and three carbonyls), ωB97M-V is off by a mean of 0.25 eV (2.1%), which passes the limit of 3% that was set beforehand, as do its trends."], "members": [{"member": "e⁻ + PO → P⁺ + O + 2 e⁻", "ωB97M-V": 16.48, "PBE0-D3(BJ)": 16.46, "r²SCAN-D4": 16.7, "B2GP-PLYP-D3(BJ)": 16.39, "CCSD(T)": 16.48}, {"member": "e⁻ + PO(OH) → P(OH)⁺ + O + 2 e⁻", "ωB97M-V": 15.49, "PBE0-D3(BJ)": 15.37, "r²SCAN-D4": 15.56, "B2GP-PLYP-D3(BJ)": 15.4, "CCSD(T)": 15.52}, {"member": "e⁻ + PO(OH)2 → P(OH)2⁺ + O + 2 e⁻", "ωB97M-V": 12.33, "PBE0-D3(BJ)": 12.59, "r²SCAN-D4": 12.85, "B2GP-PLYP-D3(BJ)": 12.47, "CCSD(T)": 12.5}], "agreement": {"margin": 0.05, "all methods": {"on_each_member's_sign": {"agree": 3, "disagree": 0}, "on_each_pair's_order": {"agree": 3, "disagree": 0}}, "PBE0-D3(BJ) against ωB97M-V": {"on_each_member's_sign": {"agree": 3, "disagree": 0}, "on_each_pair's_order": {"agree": 3, "disagree": 0}, "mean_difference": 0.04, "mean_absolute_difference_as_percent_of_the_mean_size": 0.9, "mean_absolute_difference_in_changes_between_members_as_percent_of_their_mean_size": 9.2}, "r²SCAN-D4 against ωB97M-V": {"on_each_member's_sign": {"agree": 3, "disagree": 0}, "on_each_pair's_order": {"agree": 3, "disagree": 0}, "mean_difference": 0.27, "mean_absolute_difference_as_percent_of_the_mean_size": 1.8, "mean_absolute_difference_in_changes_between_members_as_percent_of_their_mean_size": 10.8}, "B2GP-PLYP-D3(BJ) against ωB97M-V": {"on_each_member's_sign": {"agree": 3, "disagree": 0}, "on_each_pair's_order": {"agree": 3, "disagree": 0}, "mean_difference": -0.0133, "mean_absolute_difference_as_percent_of_the_mean_size": 0.7, "mean_absolute_difference_in_changes_between_members_as_percent_of_their_mean_size": 5.5}, "CCSD(T) against ωB97M-V": {"on_each_member's_sign": {"agree": 3, "disagree": 0}, "on_each_pair's_order": {"agree": 3, "disagree": 0}, "mean_difference": 0.0667, "mean_absolute_difference_as_percent_of_the_mean_size": 0.5, "mean_absolute_difference_in_changes_between_members_as_percent_of_their_mean_size": 4.1}}}, {"quantity": "the threshold at 0 K of dissociative attachment, with the electron on what remains, in eV"}]}